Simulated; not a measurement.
{"formula": "Ca6V2N6H", "space_group": "R-3", "property": "electric field gradients and quadrupole couplings", "method": {"name": "r²SCAN", "program": "dft", "known_error": "In our tests on 74 crystals, none a known magnet or with a U, 83 quadrupole couplings lay typically 10% from the measured ones, but small ones can be far off, and in four salts with nearly degenerate d orbitals Fe's Mössbauer splittings were mostly 1.6 to 3 times too large."}, "notes": ["The gradients are for atoms at rest. Vzz is the tensor's principal value of largest size. A coupling is the size of eQVzz/h, for the isotope's tabulated quadrupole moment Q (Stone, IAEA, INDC(NDS)-0833, 2021).", "Our tests had no ²H, and no ¹⁴N in a molecule. Where water or a CH₃, NH₃ or NH₄ group turns, a measured coupling is an average, and can be far smaller.", "The remaining notes are on the crystal's structure and ground state.", "r²SCAN can choose the wrong magnetic order, or give one to a crystal that really has none."], "caution": "The crystal's structure or ground state is in some doubt; see the notes after the results.", "values": {"sites": {"Ca": {"Vzz_1e21_V_per_m2": 4.25, "asymmetry": 0.58, "isotope": "43Ca", "quadrupole_coupling_size_MHz": 4.2, "highest_NQR_line_MHz": 0.868}, "V": {"Vzz_1e21_V_per_m2": 6.31, "asymmetry": 0.48, "Vzz_axis": "along c", "isotope": "51V", "quadrupole_coupling_size_MHz": 7.93, "highest_NQR_line_MHz": 1.66}, "N": {"Vzz_1e21_V_per_m2": 3.06, "asymmetry": 0.74, "isotope": "14N", "quadrupole_coupling_size_MHz": 1.51, "highest_NQR_line_MHz": 1.41}, "H": {"Vzz_1e21_V_per_m2": -0.05, "asymmetry": 0.69, "isotope": "2H", "quadrupole_coupling_size_MHz": 0.0035, "highest_NQR_line_MHz": 0.0032}}}, "structure": {"cell": {"a": 9.055, "c": 9.32}, "sites": [["Ca", "18f", 0.0549, 0.2716, 0.157], ["V", "6c", 0, 0, 0.3664], ["N", "18f", 0.0458, 0.2127, 0.6844], ["H", "3a", 0, 0, 0]], "relaxed_in": "r²SCAN", "starting_structure": "a guess, made by putting other elements into another crystal's structure, and relaxing or resizing it with learned potentials"}, "ground_state": {"method": "r²SCAN", "program": "dft", "energy_above_hull_meV_per_atom": 0, "magnetic_order": "antiferromagnetic"}, "notes_on_the_results": {"notes": ["By Löwdin's projections, V's d orbitals hold 3.64 electrons, and dxy + dx²−y² − (dxz + dyz)/2 − dz² is −0.24, with z along the axis of Vzz. These counts move charge from anions to cations, so they compare only between sites with like neighbours, and to about 0.03 electron. A positive imbalance makes Vzz more positive, but uneven p orbitals, which aren't counted, often outweigh it.", "The gradients are those of the magnetic state, whose order, uneven filling of the orbitals or slight distortion can give a site a gradient or an asymmetry that the structure's symmetry forbids. Where it makes a site's atoms differ, the largest is given. Vzz runs from +3.52 to +4.25 at Ca and from +2.00 to +3.06 at N. An NQR line leaves out the hyperfine field of that order, which would split it.", "The remaining notes are on the crystal's structure and ground state.", "In its magnetic order, a distortion strains the crystal by up to 0.8% and shifts atoms by up to 0.05 Å, which is averaged out in the structure that is given.", "In r²SCAN, a gap as narrow as this crystal's is often half the real one, or less."]}, "run_times": {"this_property": ["r²SCAN single point with electric field gradients (30 atoms, 216 k-points, spin-polarised): 1.9 min on 16 vCPUs (Intel Xeon).", "r²SCAN single point (30 atoms, 216 k-points, spin-polarised): 2.9 min on 16 vCPUs (Intel Xeon).", "Together these used 76 vCPU-minutes."]}}